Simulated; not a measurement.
{"material": "Pm-3m LaSn₃(110) on P6₃/mmc VP(10-10)", "family": "joints between two conductors", "design": {"substrate": "VP", "film": "LaSn3", "fit": 1}, "method": "One abrupt interface between two stoichiometric slabs in vacuum, at 0 K, with the film strained to the substrate. Indices are on the axes of each space group's standard setting. Each crystal was relaxed beforehand in r²SCAN+rVV10 in VASP. The learned potential PET-MAD ranked its faces and endings, and with D3 chose the arrangement, and but for magnetic metals and some other magnets set the film's thinning and inner displacements and each slab's far face, which DFT holds as they are. r²SCAN+rVV10 in our DFT code (PAW, 480 eV, dipole correction) relaxed up to 6 Å on each side of the interface, and the same atoms of each slab alone, for up to three pairs of endings. The values are those of the pair with the highest work of separation less the cost of its two cuts, which is the potential's less what the bare slabs gain in DFT.", "check_against_measurements": {"summary": "The works were compared with published values for 30 pairs. The 6 pairs of solid elements, whose values rest on estimated surface energies, were 0.27 J/m² off (root mean square), but the 24 of a metal on a carbide, nitride or boride, mostly measured as liquid drops and then raised by 28% (the median by which the solid metals' calculated surface energies exceed their liquids' measured surface tensions), were 1.3 J/m² too high on average, and their differences hardly beat predicting none (1.15 against 1.26 J/m²). The work functions of 41 faces, nearly all of elements, were 0.31 eV off, and 0.11 eV too low on average. Works between other compounds, and the distance, are unchecked. About a fifth of the library was added after this comparison: most of its magnets, ordered alloys and semimetals, every crystal of over 24 atoms, and those with Pr, Nd or a noble gas.", "properties": {"work of separation": {"bar": "missed, with an error in a change of 1.18 J/m², against a bar of 0.45 and 1.44 for predicting no change", "least_change_taken_as_resolved": "1.45 J/m²"}, "contact potential": {"bar": "missed, with an error in a change of 0.41 eV, against a bar of 0.30 and 0.82 for predicting no change", "least_change_taken_as_resolved": "0.45 eV"}}}, "warnings": ["Nothing tests how far the two crystals would react in time, or whether this interface could be grown. Other faces, endings or oxygen contents can give very different values."], "caution": "Some of these results are doubtful; see the notes after them.", "substrate": {"formula": "VP", "space_group": "P6_3/mmc", "lattice_lengths_A": [3.137, 3.137, 6.195], "face": "(10-10)", "cells_in_the_ending": 1, "outer_planes_before_relaxing": "P, V₂ at 0.9 Å, P at 1.8 Å, P at 2.7 Å", "on_the_relaxed_bare_face": "each element's outermost atom lies at a depth of 0.0 Å for P and 1.0 Å for V", "bare_work_function_eV": 4.89}, "film": {"formula": "LaSn3", "space_group": "Pm-3m", "lattice_lengths_A": [4.781, 4.781, 4.781], "face": "(110)", "cells_in_the_ending": 1, "outer_planes_before_relaxing": "Sn, LaSn at 1.7 Å (the cut goes through a plane of Sn₂, and leaves it partly filled, with Sn)", "on_the_relaxed_bare_face": "each element's outermost atom lies at a depth of 0.0 Å for Sn and 1.5 Å for La", "note": "The lattice lengths are the unstrained crystal's, and the bare levels the strained film's.", "bare_work_function_eV": 4.09}, "fit": "3 cells of LaSn₃(110) on 5 of VP(10-10), with [1-10] along [1-21-3], in 97.2 Å² and 148 atoms; the film is strained by +2.8% and −2.5% in the plane and +0.4% along its normal", "values": {"work_of_separation_J_per_m2": 1.57, "shortest_distance_across_A": 2.69, "contact_potential_eV": -0.8}, "standard_errors": {}, "definitions": {"work_of_separation_J_per_m2": "The energy to part the interface into two relaxed slabs, with the film still strained.", "shortest_distance_across_A": "The shortest distance between an atom of the substrate and one of the film.", "contact_potential_eV": "The film's work function less the substrate's, on the bare faces that join."}, "search": ["the learned potential PET-MAD, with D3's dispersion, relaxed 30 placings of 3 pairs of endings, and has a work of separation of 1.75 J/m² for this one", "VP ends, before relaxing and in one cell of its face, in P, V₂ at 0.9 Å, P at 1.8 Å, P at 2.7 Å", "LaSn₃ ends, before relaxing and in one cell of its face, in Sn, LaSn at 1.7 Å (the cut goes through a plane of Sn₂, and leaves it partly filled, with Sn)"], "other_endings": ["in the same DFT with LaSn₃ ending in LaSn, Sn₂ at 1.7 Å, which ranks 0.14 J/m² behind: contact potential −1.55 eV and work of separation 1.42 J/m², with a bare work function of 3.34 eV for LaSn₃ and Sn–P nearest across (its joined cell's furthest atom, of Sn, moved 1.06 Å)", "in the same DFT with LaSn₃ ending in Sn₂, LaSn at 1.7 Å, which ranks 0.33 J/m² behind: contact potential −0.67 eV and work of separation 1.24 J/m², with a bare work function of 4.22 eV for LaSn₃ and Sn–P nearest across (its joined cell's furthest atom, of Sn, moved 1.45 Å; less sure, for a rearranged joined cell)"], "bonding": "shortest distance across 2.69 Å (Sn–P, the film's atom first); contacts within 1.17 times their covalent radii and 0.7 Å of both atoms' shortest: Sn–P 6.2 per nm² at 2.69–2.79 Å, Sn–V 12.3 per nm² at 2.74–3.24 Å, La–P 4.1 per nm² at 2.98–3.11 Å, La–V 2.1 per nm² at 3.49–3.50 Å", "structure": {"cell_A": [[3.137, 6.195, 0.0], [-12.549, 6.195, 0.0], [0.0, 0.0, 40.32]], "symbols": "P V V P P V V P P V V P P V V P P V V P P V V P P V V P P V V P P V V P P V V P P V V P P V V P P V V P P V V P P V V P P V V P P V V P P V V P P V V P P V V P P V V P P V V P P V V P P V V P P V V P Sn La Sn Sn Sn La Sn Sn Sn La Sn Sn Sn La Sn Sn Sn La Sn Sn Sn La Sn Sn Sn La Sn Sn Sn La Sn Sn Sn La Sn Sn Sn La Sn Sn Sn La Sn Sn Sn La Sn Sn", "substrate_atoms": 100, "positions_from_the_learned_potential_A": [[-7.85, 7.74, 6.89], [-9.42, 6.3, 7.96], [-9.42, 9.19, 7.96], [-7.84, 10.84, 8.64], [-9.41, 7.74, 9.72], [-7.85, 6.17, 10.56], [-7.84, 9.31, 10.56], [-6.28, 10.84, 11.46], [-7.84, 7.74, 12.35], [-9.41, 6.2, 13.26], [-9.41, 9.29, 13.26], [-7.84, 10.84, 14.16], [-9.41, 7.74, 15.06], [-7.84, 6.21, 15.97], [-7.85, 9.27, 15.97], [-6.28, 10.84, 16.84], [-7.89, 7.75, 17.86], [-9.44, 6.12, 18.6], [-9.48, 9.36, 18.64], [-7.87, 10.79, 19.58], [-4.71, 7.74, 6.89], [-6.28, 6.3, 7.96], [-6.28, 9.19, 7.96], [-7.84, 4.65, 8.64], [-6.27, 7.74, 9.72], [-4.71, 6.17, 10.56], [-4.71, 9.31, 10.56], [-6.28, 4.65, 11.46], [-4.71, 7.74, 12.35], [-6.27, 6.2, 13.26], [-6.27, 9.29, 13.26], [-7.84, 4.65, 14.16], [-6.27, 7.74, 15.07], [-4.7, 6.21, 15.97], [-4.71, 9.28, 15.97], [-6.27, 4.66, 16.84], [-4.66, 7.74, 17.85], [-6.28, 6.17, 18.59], [-6.26, 9.33, 18.57], [-7.84, 4.64, 19.69], [-1.57, 7.74, 6.89], [-3.14, 6.3, 7.96], [-3.14, 9.19, 7.96], [-4.71, 4.65, 8.64], [-3.14, 7.74, 9.72], [-1.57, 6.17, 10.56], [-4.71, 3.12, 10.56], [-3.14, 4.65, 11.46], [-1.57, 7.74, 12.35], [-3.14, 6.2, 13.26], [-6.27, 3.1, 13.26], [-4.71, 4.65, 14.16], [-3.14, 7.75, 15.06], [-1.57, 6.2, 15.94], [-4.7, 3.11, 15.93], [-3.13, 4.66, 16.84], [-1.58, 7.76, 17.7], [-3.07, 6.13, 18.64], [-6.24, 3.17, 18.6], [-4.67, 4.68, 19.58], [-10.98, 7.74, 6.89], [-0.0, 0.1, 7.96], [-0.0, 2.99, 7.96], [1.57, 4.65, 8.64], [0.0, 1.55, 9.72], [-10.98, 6.17, 10.56], [1.57, 3.12, 10.56], [-9.41, 10.84, 11.46], [-10.98, 7.74, 12.35], [-12.55, 6.2, 13.26], [0.0, 3.1, 13.26], [1.57, 4.65, 14.16], [-0.0, 1.55, 15.05], [-10.98, 6.19, 15.94], [-10.98, 9.29, 15.94], [-9.42, 10.83, 16.84], [-10.97, 7.73, 17.71], [-9.4, 12.35, 18.55], [0.04, 3.14, 18.56], [1.56, 4.81, 19.66], [-1.57, 1.55, 6.89], [-0.0, 6.3, 7.96], [-3.14, 2.99, 7.96], [-1.57, 4.65, 8.64], [0.0, 7.74, 9.72], [1.57, 6.17, 10.56], [-1.57, 3.12, 10.56], [-0.0, 4.65, 11.46], [-1.57, 1.55, 12.35], [0.0, 6.2, 13.26], [-3.14, 3.1, 13.26], [-1.57, 4.65, 14.16], [-3.13, 1.55, 15.05], [1.57, 6.21, 15.96], [-1.57, 3.08, 15.96], [0.0, 4.64, 16.82], [-1.56, 1.55, 17.83], [-0.04, 6.15, 18.55], [-3.14, 3.14, 18.54], [-1.57, 4.51, 19.64], [-2.97, 3.92, 33.43], [-0.03, 4.56, 31.84], [-1.61, 1.41, 32.36], [-1.36, 7.09, 30.16], [-3.04, 3.77, 30.47], [-1.57, 1.51, 28.56], [-0.02, 4.58, 28.6], [-2.89, 4.06, 26.96], [-1.32, 7.16, 26.96], [0.01, 4.6, 25.26], [-1.57, 1.49, 25.18], [-1.26, 7.21, 23.51], [-2.92, 3.89, 23.58], [-1.58, 1.46, 21.53], [-0.03, 4.58, 21.86], [-1.47, 7.65, 20.39], [-7.15, 5.99, 33.43], [-4.21, 6.63, 31.84], [-5.8, 3.48, 32.36], [-5.55, 9.16, 30.16], [-7.22, 5.84, 30.47], [-5.76, 3.57, 28.56], [-4.2, 6.64, 28.6], [-7.08, 6.12, 26.96], [-5.51, 9.22, 26.96], [-4.06, 6.65, 25.29], [-5.74, 3.6, 25.3], [-5.59, 9.1, 23.75], [-6.99, 6.26, 23.85], [-6.06, 3.71, 22.06], [-3.89, 6.27, 21.68], [-6.27, 7.79, 20.94], [-11.34, 8.05, 33.43], [-8.39, 8.69, 31.84], [-9.98, 5.54, 32.36], [-9.73, 11.22, 30.16], [-11.4, 7.9, 30.47], [-9.94, 5.64, 28.56], [-8.39, 8.71, 28.6], [-11.26, 8.19, 26.96], [-9.69, 11.29, 26.96], [-8.48, 8.78, 25.29], [-9.98, 5.61, 25.3], [-9.63, 11.48, 23.51], [-11.3, 8.16, 23.58], [-9.61, 5.54, 22.04], [-8.71, 9.18, 21.67], [-11.09, 7.82, 20.4]], "relaxed_positions_A": [[-7.85, 7.74, 6.89], [-9.42, 6.3, 7.96], [-9.42, 9.19, 7.96], [-7.84, 10.84, 8.64], [-9.41, 7.74, 9.72], [-7.85, 6.17, 10.56], [-7.84, 9.31, 10.56], [-6.28, 10.84, 11.46], [-7.84, 7.74, 12.35], [-9.41, 6.2, 13.26], [-9.41, 9.29, 13.26], [-7.84, 10.84, 14.16], [-9.41, 7.74, 15.06], [-7.84, 6.21, 15.98], [-7.85, 9.27, 15.97], [-6.28, 10.84, 16.85], [-7.88, 7.74, 17.83], [-9.47, 6.13, 18.63], [-9.47, 9.33, 18.65], [-7.87, 10.76, 19.62], [-4.71, 7.74, 6.89], [-6.28, 6.3, 7.96], [-6.28, 9.19, 7.96], [-7.84, 4.65, 8.64], [-6.27, 7.74, 9.72], [-4.71, 6.17, 10.56], [-4.71, 9.31, 10.56], [-6.28, 4.65, 11.46], [-4.71, 7.74, 12.35], [-6.27, 6.2, 13.26], [-6.27, 9.29, 13.26], [-7.84, 4.65, 14.16], [-6.27, 7.75, 15.06], [-4.7, 6.21, 15.98], [-4.71, 9.28, 15.98], [-6.27, 4.66, 16.86], [-4.67, 7.75, 17.83], [-6.29, 6.17, 18.6], [-6.25, 9.33, 18.59], [-7.84, 4.65, 19.75], [-1.57, 7.74, 6.89], [-3.14, 6.3, 7.96], [-3.14, 9.19, 7.96], [-4.71, 4.65, 8.64], [-3.14, 7.74, 9.72], [-1.57, 6.17, 10.56], [-4.71, 3.12, 10.56], [-3.14, 4.65, 11.46], [-1.57, 7.74, 12.35], [-3.14, 6.2, 13.26], [-6.27, 3.1, 13.26], [-4.71, 4.65, 14.16], [-3.14, 7.75, 15.06], [-1.56, 6.2, 15.97], [-4.7, 3.1, 15.97], [-3.13, 4.65, 16.86], [-1.58, 7.76, 17.72], [-3.1, 6.16, 18.65], [-6.22, 3.16, 18.64], [-4.69, 4.71, 19.63], [-10.98, 7.74, 6.89], [-0.0, 0.1, 7.96], [-0.0, 2.99, 7.96], [1.57, 4.65, 8.64], [0.0, 1.55, 9.72], [-10.98, 6.17, 10.56], [1.57, 3.12, 10.56], [-9.41, 10.84, 11.46], [-10.98, 7.74, 12.35], [-12.55, 6.2, 13.26], [0.0, 3.1, 13.26], [1.57, 4.65, 14.16], [-0.0, 1.55, 15.06], [-10.98, 6.19, 15.97], [-10.98, 9.29, 15.97], [-9.42, 10.84, 16.86], [-10.98, 7.73, 17.73], [-9.4, 12.35, 18.61], [0.04, 3.15, 18.61], [1.57, 4.8, 19.69], [-1.57, 1.55, 6.89], [-0.0, 6.3, 7.96], [-3.14, 2.99, 7.96], [-1.57, 4.65, 8.64], [0.0, 7.74, 9.72], [1.57, 6.17, 10.56], [-1.57, 3.12, 10.56], [-0.0, 4.65, 11.46], [-1.57, 1.55, 12.35], [0.0, 6.2, 13.26], [-3.14, 3.1, 13.26], [-1.57, 4.65, 14.16], [-3.13, 1.55, 15.06], [1.57, 6.21, 15.97], [-1.57, 3.08, 15.97], [0.0, 4.64, 16.83], [-1.57, 1.54, 17.82], [-0.06, 6.15, 18.6], [-3.16, 3.12, 18.59], [-1.59, 4.51, 19.67], [-2.96, 3.94, 33.56], [-0.02, 4.58, 31.97], [-1.61, 1.43, 32.5], [-1.35, 7.11, 30.3], [-3.03, 3.79, 30.6], [-1.56, 1.53, 28.7], [-0.01, 4.59, 28.73], [-2.88, 4.08, 27.09], [-1.31, 7.18, 27.09], [0.02, 4.63, 25.4], [-1.56, 1.51, 25.3], [-1.29, 7.2, 23.58], [-2.9, 3.93, 23.7], [-1.57, 1.45, 21.63], [-0.04, 4.6, 21.87], [-1.49, 7.63, 20.41], [-7.14, 6.01, 33.56], [-4.2, 6.65, 31.97], [-5.79, 3.5, 32.5], [-5.54, 9.18, 30.3], [-7.21, 5.86, 30.6], [-5.75, 3.59, 28.7], [-4.2, 6.66, 28.73], [-7.07, 6.14, 27.09], [-5.5, 9.24, 27.09], [-4.11, 6.67, 25.45], [-5.72, 3.58, 25.4], [-5.6, 9.1, 23.77], [-7.0, 6.24, 23.91], [-6.05, 3.68, 22.09], [-3.92, 6.27, 21.78], [-6.23, 7.8, 20.97], [-11.33, 8.07, 33.56], [-8.39, 8.71, 31.97], [-9.97, 5.56, 32.5], [-9.72, 11.24, 30.3], [-11.4, 7.92, 30.6], [-9.93, 5.66, 28.7], [-8.38, 8.73, 28.73], [-11.25, 8.21, 27.09], [-9.68, 11.31, 27.09], [-8.41, 8.83, 25.43], [-9.97, 5.68, 25.38], [-9.68, 11.4, 23.56], [-11.29, 8.16, 23.68], [-9.65, 5.57, 22.07], [-8.68, 9.13, 21.73], [-11.09, 7.84, 20.41]], "largest_force_eV_per_A": 0.023}, "notes_on_the_results": {"warnings": ["The joined cell has rearranged, moving an atom of Sn in LaSn₃ by 3.7 Å, and another search could end elsewhere."]}, "run_times": ["structure search with the learned potential PET-MAD and D3 (148 atoms): 259 s on 16 vCPUs (AMD EPYC).", "r²SCAN+rVV10 relaxation of a slab in our DFT code, 7 runs (48 to 148 atoms): 57 to 772 s each on 16 vCPUs (AMD EPYC, Intel Xeon).", "r²SCAN+rVV10 single point of a slab in our DFT code, 7 runs (48 to 148 atoms): 41 to 486 s each on 16 vCPUs (AMD EPYC, Intel Xeon)."]}